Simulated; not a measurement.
{"formula": "C2H8Ag2ClN5O3S2", "space_group": "P-1", "property": "refractive index and optical absorption", "method": {"name": "r²SCAN+rVV10 by independent particles, moved to HSE06's gap, without excitons, local fields, phonons or spin–orbit coupling", "program": "dft", "known_error": "In our tests on 54 crystals with direct gaps over 1.2 eV, it missed the refractive index measured below the gap by 3% on average, while Abbe numbers were about a quarter too high, and absorption near the edge was often only half the measured."}, "notes": ["Local fields would lower the index and the absorption most for light polarised perpendicular to its chains.", "The onsets share the error of HSE06's gap. In our tests on 80 compounds of Cu or Ag, HSE06 missed the measured gap by 0.35 eV on average, and was usually too narrow.", "The remaining notes are on the crystal's structure and ground state.", "r²SCAN+rVV10 puts Cu's and Ag's filled d levels too high, so such a compound's gap is typically 0.6 to 1.1 eV too narrow, and can close."], "structure": {"cell": {"a": 6.396, "b": 7.456, "c": 11.606, "alpha": 86.06, "beta": 84.53, "gamma": 78.13}, "sites": [["Ag", "2i", 0.0173, 0.1255, 0.3415], ["Ag", "2i", 0.4455, 0.8456, 0.432], ["C", "2i", 0.467, 0.5799, 0.6902], ["C", "2i", 0.4803, 0.0503, 0.1586], ["O", "2i", 0.0092, 0.6089, 0.1407], ["O", "2i", 0.0261, 0.7847, 0.9836], ["O", "2i", 0.3117, 0.602, 0.0383], ["N", "2i", 0.1138, 0.6652, 0.0547], ["N", "2i", 0.3121, 0.9899, 0.8278], ["N", "2i", 0.3238, 0.4284, 0.332], ["N", "2i", 0.3927, 0.5256, 0.7937], ["N", "2i", 0.4048, 0.1806, 0.0818], ["H", "2i", 0.2077, 0.9278, 0.8802], ["H", "2i", 0.2366, 0.5186, 0.8101], ["H", "2i", 0.2189, 0.4897, 0.2736], ["H", "2i", 0.2489, 0.2027, 0.0637], ["H", "2i", 0.2538, 0.0885, 0.7681], ["H", "2i", 0.2648, 0.393, 0.4126], ["H", "2i", 0.4964, 0.4757, 0.8551], ["H", "2i", 0.506, 0.2547, 0.0366], ["S", "2i", 0.2902, 0.6524, 0.5842], ["S", "2i", 0.3078, 0.9243, 0.2373], ["Cl", "2i", 0.1507, 0.183, 0.5691]], "relaxed_in": "r²SCAN+rVV10", "starting_structure": "a measured one from the Crystallography Open Database"}, "values": {"refractive_index_at_long_wavelengths": 1.87, "electronic_permittivity": 3.5, "refractive_index_at_589_nm": 1.92, "refractive_index_at_589_nm_by_polarisation": {"at 30° from b": 1.73, "at 48° from c": 2.0, "at 35° from a": 2.01}, "birefringence_at_long_wavelengths": 0.253, "birefringence_at_589_nm": 0.278, "abbe_number": 25, "onset_of_direct_absorption_at_1_per_μm_eV": 3.93, "onset_above_band_gap_eV": 0.2, "onset_of_direct_absorption_at_10_per_μm_eV": 5.0, "direct_absorption_at_589_nm_per_μm": 0, "efficiency_of_an_ideal_solar_cell_0.5_μm_thick_by_direct_absorption_percent": 0.1}, "ground_state": {"method": "r²SCAN+rVV10", "program": "dft", "energy_above_hull_meV_per_atom": 242, "magnetic_order": "none"}, "notes_on_the_results": {"notes": ["Every transition is moved up by 1.01 eV, which makes the least direct gap 3.74 eV, as in HSE06. That is also its band gap, to within 0.02 eV.", "The transition across r²SCAN+rVV10's least direct gap, at Γ, is weak: its Kane energy 2|p|²/m is 0.01 eV, as a mean over polarisations. The first transition at that point whose mean Kane energy is 1 eV or more lies 1.66 eV higher.", "Some polarisation reaches 1 per μm at 3.89 eV, and at 4.11 eV all of them do, a spread of 0.22 eV. The first polarisation lies nearly perpendicular to the ab plane and the last at 30° from b, 62° apart.", "Up to 11 eV, the mean ε₂, smoothed by 0.1 eV, has a peak of 5.8 at 6.7 eV."]}, "run_times": {"this_property": ["HSE06 single point with band energies (46 atoms, 18 k-points, bands at 6 k-points): 33 s on 32 vCPUs (AMD EPYC).", "r²SCAN+rVV10 single point with independent-particle optics (46 atoms, 40 k-points, 20-point k-mesh for the optics, 239 bands, k·p interpolation between the k-points): 64 s on 16 vCPUs (AMD EPYC).", "r²SCAN+rVV10 single point with independent-particle optics (46 atoms, 40 k-points, 1 k-point for the optics, 68 empty bands): 33 s on 16 vCPUs (AMD EPYC).", "Together these used 43 vCPU-minutes."]}}